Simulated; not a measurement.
{"formula": "NaOH·H2O", "space_group": "Pbca", "property": "Seebeck coefficient against doping and temperature", "of": {"carriers": "holes"}, "method": {"name": "Boltzmann equation at a constant relaxation time, on HSE06's bands with spin–orbit coupling, as our own script fitted them to its levels and r²SCAN's", "program": "The DFT code and BoltzTraP2 26.3.1", "known_error": "In our only tests with gaps over 1 eV in r²SCAN, on three oxides and TiCoSb, whose gaps reach 2.2 eV, it fell short of all 14 measured coefficients, typically by a third. Our checks add no k-points between the lines that a note describes, so a value can occasionally be off by several times what they show, above all where many bands cross near an edge, as in a supercell."}, "notes": ["Each mass is that of one parabolic band with as many holes and the same conductivity or Seebeck coefficient.", "The values without an axis are for grains of all orientations side by side.", "While one sign of carrier conducts, the coefficient depends on how the relaxation time changes with energy, and not on its length. The second set of values has scattering in proportion to the density of states, which in doped crystals missed measurements by more, nearly always falling short, and sometimes had the wrong sign.", "Doping only moves the Fermi level in the static crystal's bands, which is crude at 10²¹ per cm³. Phonon drag and polarons are left out, and whether the crystal can be so doped or so heated isn't calculated.", "The remaining notes are on the crystal's structure and ground state.", "The gap in r²SCAN+rVV10 is typically 20 to 30% too narrow, by our tests."], "caution": "Some of these results are doubtful; see the notes after them.", "values": {"net_doping_per_cm3": [1e+18, 1e+19, 1e+20, 1e+21], "seebeck_coefficient_microvolt_per_K": {"300 K": [818, 620, 422, 234], "600 K": [902, 704, 506, 309], "900 K": [929, 731, 532, 334]}, "seebeck_coefficient_with_scattering_by_density_of_states_microvolt_per_K": {"300 K": [752, 553, 356, 168], "600 K": [864, 666, 468, 274], "900 K": [916, 717, 519, 322]}, "seebeck_coefficient_by_axis_microvolt_per_K": {"a": {"300 K": [810, 612, 414, 225], "600 K": [893, 694, 496, 299], "900 K": [919, 721, 522, 324]}, "b": {"300 K": [770, 572, 374, 180], "600 K": [834, 635, 437, 238], "900 K": [868, 670, 471, 272]}, "c": {"300 K": [844, 645, 448, 261], "600 K": [924, 725, 527, 329], "900 K": [945, 747, 548, 349]}}, "conductivity_over_relaxation_time_1e18_per_ohm_m_s": {"300 K": [0.0025, 0.025, 0.24, 2.3], "600 K": [0.0018, 0.018, 0.18, 1.7], "900 K": [0.0014, 0.014, 0.14, 1.4]}, "conductivity_over_relaxation_time_by_axis_1e18_per_ohm_m_s": {"a": {"300 K": [0.0042, 0.042, 0.42, 3.9], "600 K": [0.0028, 0.028, 0.28, 2.7], "900 K": [0.0022, 0.022, 0.22, 2.1]}, "b": {"300 K": [0.00065, 0.0065, 0.064, 0.55], "600 K": [0.00028, 0.0028, 0.028, 0.26], "900 K": [0.00017, 0.0017, 0.017, 0.16]}, "c": {"300 K": [0.0025, 0.025, 0.25, 2.4], "600 K": [0.0022, 0.022, 0.22, 2.2], "900 K": [0.002, 0.02, 0.2, 1.9]}}, "fermi_level_below_the_valence_band_top_eV": {"300 K": [-0.19, -0.13, -0.07, 0.0], "600 K": [-0.43, -0.31, -0.19, -0.07], "900 K": [-0.7, -0.52, -0.34, -0.16]}, "conductivity_mass_in_electron_masses": {"300 K": [11, 12, 12, 12], "600 K": [16, 16, 16, 16], "900 K": [20, 20, 20, 20]}, "seebeck_mass_in_electron_masses": {"300 K": [12, 12, 12, 13], "600 K": [12, 12, 12, 12], "900 K": [9.7, 9.7, 9.7, 9.6]}, "highest_power_factor_over_relaxation_time_1e10_W_per_m_K2_s": {"300 K": 12, "600 K": 16, "900 K": 16}, "doping_at_that_power_factor_per_cm3": {"300 K": 1e+21, "600 K": 1e+21, "900 K": 1e+21}, "seebeck_coefficient_at_that_power_factor_microvolt_per_K": {"300 K": 234, "600 K": 309, "900 K": 334}, "gap_of_these_bands_eV": 6.25}, "structure": {"cell": {"a": 5.877, "b": 11.24, "c": 6.185}, "sites": [["Na", "8c", 0.2166, 0.0541, 0.1383], ["O", "8c", 0.0397, 0.6123, 0.8663], ["O", "8c", 0.1347, 0.6322, 0.4567], ["H", "8c", 0.049, 0.6337, 0.7089], ["H", "8c", 0.1154, 0.131, 0.5733], ["H", "8c", 0.1184, 0.7161, 0.4237]], "relaxed_in": "r²SCAN+rVV10", "starting_structure": "a calculated one from the Materials Project"}, "ground_state": {"method": "r²SCAN+rVV10", "program": "dft", "energy_above_hull_meV_per_atom": 0, "magnetic_order": "none"}, "notes_on_the_results": {"notes": ["The holes are so heavy that they may hop rather than move in bands, which the calculation assumes.", "The bands are r²SCAN's, corrected by a fit to HSE06's own levels at 35 k-points. Near the edges the fit misses a point that is left out of it by about 1 meV, on average.", "The bands have a gap of 6.25 eV, against a gap of 5.07 eV in r²SCAN with spin–orbit coupling.", "Within 0.3 eV of their top, the valence bands have maxima at a point near k = (0, 0, 0.22) (2 valleys), at the zone-boundary point k = (0, 0.5, 0) (one valley, 0.03 eV lower), at Γ (one valley, 0.06 eV lower), at the zone-boundary point k = (0, 0.5, 0) (one valley, 0.07 eV lower) and further off at other points. Here k is in the reciprocal axes of the conventional cell. Valleys with a barrier of under 15 meV between them count as one. Where two bands cross, the interpolation can make the crossing look like a valley.", "The sums count the calculated bands' states within 1.2 eV of the band edges, with BoltzTraP2's limit on the Fermi function's argument (fd._FD_XMAX) set to 60. For the second set, our script finds the mean squared velocity at each energy in bins of 0.005 meV, on up to eight randomly shifted k-meshes.", "BoltzTraP2 interpolated the bands from 378 k-points that symmetry leaves distinct, and misses further points near the edges by about 1 meV. The crystal's lattice planes lie up to 11.2 Å apart, so each k-point near a band edge was put on a line of 16 across the zone, at right angles to those planes. As a check, the sums were repeated with lines of half as many, and with a Fourier series that is smoother from one line to the next, each time with other random shifts. That changes the given tables of Seebeck coefficients and conductivities by 5% or less, with a coefficient's size taken as at least 86 μV/K and at most 500.", "The highest power factor is sought among the dopings of 10¹⁷ to 10²¹ per cm³ that give the coefficient the carriers' own sign, and leave the Fermi level within 0.5 eV of the gap. At 300, 600 and 900 K it is still rising at one of those limits."]}, "run_times": {"this_property": ["r²SCAN single point (48 atoms, 24 k-points): 14 s on 4 vCPUs (AMD EPYC).", "r²SCAN single point (48 atoms, 100 k-points): 10 s on 16 vCPUs (AMD EPYC).", "r²SCAN single point with band energies, 2 runs (48 atoms, 24 k-points): 7 s (bands at 11 k-points) and 17 s (bands at 55 k-points) on 16 vCPUs (AMD EPYC).", "r²SCAN+SOC single point with band energies, 4 runs (48 atoms, 24 k-points): from 18 s (bands at 5 k-points) to 65 s (bands at 59 k-points) on 16 vCPUs (Intel Xeon), summing to 2.8 min.", "Gaussian-process model of a hybrid's correction to the bands, 3 runs: 1 to 2 s each on 4 vCPUs (Intel Xeon), summing to 4 s.", "HSE06+SOC single point with band energies, 3 runs (48 atoms, 8 k-points, light settings): from 84 s (bands at 12 k-points) to 2.5 min (bands at 9 k-points) on 32 vCPUs, summing to 6.0 min.", "r²SCAN+SOC single point with band energies, 4 runs (48 atoms, 24 k-points): from 83 s to 5.9 min (both of those: bands at 76 k-points) on 16 vCPUs (Intel Xeon), summing to 11 min.", "BoltzTraP2, band interpolation and Boltzmann transport, 3 runs (48 atoms, 22 bands): from 31 s (204 irreducible k-points) to 40 s (378 irreducible k-points) on 4 vCPUs (AMD EPYC), summing to 1.8 min.", "BoltzTraP2, band interpolation and search for valleys (48 atoms, 22 bands, 79 irreducible k-points): 3 s on 4 vCPUs (AMD EPYC).", "Together these used 7.3 vCPU-hours."]}}